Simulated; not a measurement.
{"formula": "C16H36Ag2N8O8", "space_group": "P-1", "property": "electric field gradients and quadrupole couplings", "method": {"name": "r²SCAN+rVV10", "program": "dft", "known_error": "In our tests on 74 crystals, 83 quadrupole couplings of various elements lay typically 10% from the measured ones, and within 25% four times in five, though small ones can be far off."}, "notes": ["The gradients are for atoms at rest. Vzz is the tensor's principal value of largest size. A coupling is the size of eQVzz/h, for the isotope's tabulated quadrupole moment Q (Stone, IAEA, INDC(NDS)-0833, 2021). A site's number counts its element's sites in the structure's order.", "Our tests had no ²H, and no ¹⁴N in a molecule. Where water or a CH₃, NH₃ or NH₄ group turns, a measured coupling is an average, and can be far smaller.", "The remaining notes are on the crystal's structure and ground state.", "r²SCAN+rVV10 puts Cu's and Ag's filled d levels too high, so such a compound's gap is typically 0.6 to 1.1 eV too narrow, and can close."], "caution": "Some of these results are doubtful; see the notes after them.", "structure": {"cell": {"a": 6.529, "b": 9.091, "c": 9.974, "alpha": 74.03, "beta": 79.48, "gamma": 86.37}, "sites": [["Ag", "2i", 0.133, 0.0617, 0.3706], ["C", "2i", 0.0436, 0.7186, 0.445], ["C", "2i", 0.0645, 0.5546, 0.436], ["C", "2i", 0.1184, 0.9295, 0.8692], ["C", "2i", 0.1544, 0.6945, 0.8005], ["C", "2i", 0.273, 0.7108, 1.0091], ["C", "2i", 0.3637, 0.9089, 0.6637], ["C", "2i", 0.4817, 0.9238, 0.8737], ["C", "2i", 0.4814, 0.3113, 0.1953], ["O", "2i", 0.1355, 0.2324, 0.5137], ["O", "2i", 0.206, 0.7986, 0.4108], ["O", "2i", 0.2317, 0.3297, 0.9061], ["O", "2i", 0.4157, 0.3336, 0.6416], ["N", "2i", 0.1543, 0.863, 0.7457], ["N", "2i", 0.2773, 0.8781, 0.958], ["N", "2i", 0.3142, 0.6392, 0.8896], ["N", "2i", 0.472, 0.1427, 0.2494], ["H", "2i", 0.0019, 0.6595, 0.8639], ["H", "2i", 0.0344, 0.1063, 0.0688], ["H", "2i", 0.0091, 0.5521, 0.3392], ["H", "2i", 0.1215, 0.0542, 0.8287], ["H", "2i", 0.1189, 0.6762, 0.0697], ["H", "2i", 0.1852, 0.6445, 0.7106], ["H", "2i", 0.2283, 0.5202, 0.4249], ["H", "2i", 0.2675, 0.4316, 0.9097], ["H", "2i", 0.2997, 0.3243, 0.8108], ["H", "2i", 0.3281, 0.3019, 0.585], ["H", "2i", 0.3652, 0.0333, 0.6254], ["H", "2i", 0.3936, 0.6723, 0.0742], ["H", "2i", 0.3923, 0.8583, 0.5745], ["H", "2i", 0.3626, 0.3499, 0.1287], ["H", "2i", 0.399, 0.1168, 0.0606], ["H", "2i", 0.446, 0.7131, 0.3779], ["H", "2i", 0.4507, 0.3609, 0.2854], ["H", "2i", 0.4872, 0.0484, 0.8334]], "relaxed_in": "r²SCAN+rVV10", "starting_structure": "a measured one from the Crystallography Open Database"}, "values": {"sites": {"Ag": {"Vzz_1e21_V_per_m2": 7.39, "asymmetry": 0.73}, "C1": {"Vzz_1e21_V_per_m2": 4.02, "asymmetry": 0.38}, "C2": {"Vzz_1e21_V_per_m2": -0.93, "asymmetry": 0.72}, "C3": {"Vzz_1e21_V_per_m2": -2.83, "asymmetry": 0.91}, "C4": {"Vzz_1e21_V_per_m2": -2.63, "asymmetry": 0.83}, "C5": {"Vzz_1e21_V_per_m2": -3.05, "asymmetry": 0.82}, "C6": {"Vzz_1e21_V_per_m2": -2.86, "asymmetry": 0.84}, "C7": {"Vzz_1e21_V_per_m2": -2.88, "asymmetry": 0.9}, "C8": {"Vzz_1e21_V_per_m2": -2.7, "asymmetry": 0.82}, "O1": {"Vzz_1e21_V_per_m2": -12.0, "asymmetry": 0.58, "isotope": "17O", "quadrupole_coupling_size_MHz": 7.46, "highest_NQR_line_MHz": 2.11}, "O2": {"Vzz_1e21_V_per_m2": -11.0, "asymmetry": 0.73, "isotope": "17O", "quadrupole_coupling_size_MHz": 6.79, "highest_NQR_line_MHz": 1.88}, "O3": {"Vzz_1e21_V_per_m2": -12.8, "asymmetry": 0.87, "isotope": "17O", "quadrupole_coupling_size_MHz": 7.9, "highest_NQR_line_MHz": 2.14}, "O4": {"Vzz_1e21_V_per_m2": -13.1, "asymmetry": 0.81, "isotope": "17O", "quadrupole_coupling_size_MHz": 8.12, "highest_NQR_line_MHz": 2.22}, "N1": {"Vzz_1e21_V_per_m2": -7.56, "asymmetry": 0.06, "Vzz_axis": "at 69° to its shortest bond (to C)", "isotope": "14N", "quadrupole_coupling_size_MHz": 3.73, "highest_NQR_line_MHz": 2.85}, "N2": {"Vzz_1e21_V_per_m2": -10.3, "asymmetry": 0.01, "Vzz_axis": "at 70° to its shortest bond (to C)", "isotope": "14N", "quadrupole_coupling_size_MHz": 5.07, "highest_NQR_line_MHz": 3.82}, "N3": {"Vzz_1e21_V_per_m2": -9.26, "asymmetry": 0.06, "Vzz_axis": "at 70° to its shortest bond (to C)", "isotope": "14N", "quadrupole_coupling_size_MHz": 4.58, "highest_NQR_line_MHz": 3.5}, "N4": {"Vzz_1e21_V_per_m2": -7.89, "asymmetry": 0.06, "Vzz_axis": "at 70° to its shortest bond (to C)", "isotope": "14N", "quadrupole_coupling_size_MHz": 3.9, "highest_NQR_line_MHz": 2.98}, "H1": {"Vzz_1e21_V_per_m2": 2.66, "asymmetry": 0.05, "isotope": "2H", "quadrupole_coupling_size_MHz": 0.184, "highest_NQR_line_MHz": 0.14}, "H2": {"Vzz_1e21_V_per_m2": 2.62, "asymmetry": 0.07, "isotope": "2H", "quadrupole_coupling_size_MHz": 0.181, "highest_NQR_line_MHz": 0.139}, "H3": {"Vzz_1e21_V_per_m2": 2.69, "asymmetry": 0.03, "isotope": "2H", "quadrupole_coupling_size_MHz": 0.186, "highest_NQR_line_MHz": 0.141}, "H4": {"Vzz_1e21_V_per_m2": 2.65, "asymmetry": 0.04, "isotope": "2H", "quadrupole_coupling_size_MHz": 0.183, "highest_NQR_line_MHz": 0.139}, "H5": {"Vzz_1e21_V_per_m2": 2.53, "asymmetry": 0.05, "isotope": "2H", "quadrupole_coupling_size_MHz": 0.175, "highest_NQR_line_MHz": 0.133}, "H6": {"Vzz_1e21_V_per_m2": 2.64, "asymmetry": 0.04, "isotope": "2H", "quadrupole_coupling_size_MHz": 0.182, "highest_NQR_line_MHz": 0.138}, "H7": {"Vzz_1e21_V_per_m2": 2.73, "asymmetry": 0.03, "isotope": "2H", "quadrupole_coupling_size_MHz": 0.189, "highest_NQR_line_MHz": 0.143}, "H8": {"Vzz_1e21_V_per_m2": 3.39, "asymmetry": 0.12, "isotope": "2H", "quadrupole_coupling_size_MHz": 0.234, "highest_NQR_line_MHz": 0.183}, "H9": {"Vzz_1e21_V_per_m2": 3.19, "asymmetry": 0.12, "isotope": "2H", "quadrupole_coupling_size_MHz": 0.22, "highest_NQR_line_MHz": 0.172}, "H10": {"Vzz_1e21_V_per_m2": 3.5, "asymmetry": 0.13, "isotope": "2H", "quadrupole_coupling_size_MHz": 0.242, "highest_NQR_line_MHz": 0.19}, "H11": {"Vzz_1e21_V_per_m2": 2.66, "asymmetry": 0.03, "isotope": "2H", "quadrupole_coupling_size_MHz": 0.184, "highest_NQR_line_MHz": 0.139}, "H12": {"Vzz_1e21_V_per_m2": 2.65, "asymmetry": 0.05, "isotope": "2H", "quadrupole_coupling_size_MHz": 0.183, "highest_NQR_line_MHz": 0.139}, "H13": {"Vzz_1e21_V_per_m2": 2.64, "asymmetry": 0.02, "isotope": "2H", "quadrupole_coupling_size_MHz": 0.182, "highest_NQR_line_MHz": 0.138}, "H14": {"Vzz_1e21_V_per_m2": 2.68, "asymmetry": 0.05, "isotope": "2H", "quadrupole_coupling_size_MHz": 0.185, "highest_NQR_line_MHz": 0.141}, "H15": {"Vzz_1e21_V_per_m2": 2.6, "asymmetry": 0.07, "isotope": "2H", "quadrupole_coupling_size_MHz": 0.179, "highest_NQR_line_MHz": 0.138}, "H16": {"Vzz_1e21_V_per_m2": 3.27, "asymmetry": 0.13, "isotope": "2H", "quadrupole_coupling_size_MHz": 0.226, "highest_NQR_line_MHz": 0.177}, "H17": {"Vzz_1e21_V_per_m2": 2.62, "asymmetry": 0.03, "isotope": "2H", "quadrupole_coupling_size_MHz": 0.181, "highest_NQR_line_MHz": 0.137}, "H18": {"Vzz_1e21_V_per_m2": 2.64, "asymmetry": 0.05, "isotope": "2H", "quadrupole_coupling_size_MHz": 0.182, "highest_NQR_line_MHz": 0.139}}}, "ground_state": {"method": "r²SCAN+rVV10", "program": "dft", "energy_above_hull_meV_per_atom": 182, "magnetic_order": "none"}, "notes_on_the_results": {"notes": ["By Löwdin's projections, N2's p orbital along the axis of Vzz holds 1.68 electrons, and the two across it 1.14 each on average; N3's p orbital along the axis of Vzz holds 1.64 electrons, and the two across it 1.15 each on average; N4's p orbital along the axis of Vzz holds 1.63 electrons, and the two across it 1.16 each on average. These counts move charge from anions to cations, so they compare only between sites with like neighbours, and to about 0.03 electron. In our tests such counts followed large changes of a gradient, but not always those of about 10%.", "Where the asymmetry is near 1, Vzz's sign and axis say little.", "The remaining notes are on the crystal's structure and ground state.", "Its volume ends 8% smaller than in the measured structure from which it began. The calculation leaves out thermal and zero-point expansion."]}, "run_times": {"this_property": ["r²SCAN+rVV10 single point with electric field gradients (70 atoms, 80 k-points): 33 s on 16 vCPUs (AMD EPYC).", "r²SCAN+rVV10 single point (70 atoms, 80 k-points): 45 s on 16 vCPUs (AMD EPYC).", "Together these used 21 vCPU-minutes."]}}